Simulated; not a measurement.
{"formula": "Ca2FeO4", "space_group": "I4/mmm", "property": "magnetic ordering temperature, exchange couplings and magnons", "method": {"name": "r²SCAN linear response, with a classical Monte Carlo", "program": "The DFT code and UppASD 6.0.2"}, "notes": ["The spins are turned slightly, with all the electrons free to relax, and the energy is mapped on E = −Σ J e·e over pairs of unit vectors, so a positive J favours parallel spins.", "The response leaves out the U with which the crystal was relaxed.", "The Curie–Weiss temperature is much rougher than an ordering temperature, and can have the wrong sign where couplings compete.", "A coupling's neighbours are the number of such pairs that an atom of its first site has, on average.", "An element's sites are numbered as they come in the structure.", "The remaining notes are on the crystal's structure and ground state.", "r²SCAN+U can choose the wrong magnetic order, or give one to a crystal that really has none."], "caution": "Some of these results are doubtful; see the notes after them.", "values": {"curie_temperature_K": 293, "mean_field_temperature_K": 998, "curie_weiss_temperature_K": 998, "model_keeps_the_order": true, "magnon_bandwidth_meV": 298, "mean_spins_with_what_they_induce_μB": {"Fe": 3.77}, "chief_couplings": [{"pair": "Fe–Fe", "distance_Å": 3.76, "neighbours": 4, "J_meV": 76.1}, {"pair": "Fe–Fe", "distance_Å": 5.32, "neighbours": 4, "J_meV": -1.8}, {"pair": "Fe–Fe", "distance_Å": 6.45, "neighbours": 8, "J_meV": 0.28}, {"pair": "Fe–Fe", "distance_Å": 7.52, "neighbours": 4, "J_meV": -4.4}, {"pair": "Fe–Fe", "distance_Å": 11.28, "neighbours": 4, "J_meV": -5.8}]}, "structure": {"cell": {"a": 3.759, "c": 11.759}, "sites": [["Ca", "4e", 0, 0, 0.3563], ["Fe", "2a", 0, 0, 0], ["O", "4c", 0, 0.5, 0], ["O", "4e", 0, 0, 0.1643]], "relaxed_in": "r²SCAN+U (U = 2.5 eV on Fe)", "starting_structure": "a calculated one from the Alexandria database"}, "ground_state": {"method": "r²SCAN+U", "program": "dft", "energy_above_hull_meV_per_atom": 6, "magnetic_order": "ferromagnetic"}, "notes_on_the_results": {"notes": ["An oxide or a halide without a gap is often a false metal, whose couplings can be far from the real crystal's.", "In this calculation it is a metal. The moment on O1 (0.16 μB) counts as induced, and not as a spin. Induced moments are by Hirshfeld's partitioning.", "All of one atom's couplings add up to: Fe +258 meV. The model fades them out between 12 and 24 Å, and each sum is of the faded ones, though the chief couplings are given whole.", "In the model this order is stable against every small turn, so no spiral, canting or other order lies lower.", "The magnons are from linear spin-wave theory without anisotropy, and the stiffness D of ħω = Dq² is 33 meV Å², the geometric mean of three principal values that run from 12 to 55. That is an exchange stiffness A of 0.60 pJ/m. But the long waves depend too much on distant couplings for that to be given as a value. The higher magnons would be broadened by the electrons' spin flips.", "The response is on a k-mesh of 1,125 points, with a smearing of 0.1 eV.", "A metal's distant couplings converge slowly. In our test on 142 metals of up to 16 atoms, by the force theorem, a k-mesh 1.5 times as fine, with the couplings faded out by 36 Å, changed the mean-field temperature by a median 1%. It changed those stiffnesses and magnon speeds that we would give as values by a median 3%, and one in ten by over 14%, and it reversed the order's stability against small turns in 9 of the metals.", "The remaining notes are on the crystal's structure and ground state.", "Another structure of this formula, one built by analogy in space group Pbca, lies 5 meV per atom below the crystal.", "The Fe ions lie on a symmetry axis and, by a rough count from the net moment, may have their d level partly filled, and no run started from a Jahn–Teller distortion that alternates from ion to ion. So r²SCAN+U could have missed a gap that needs such a distortion, or an order of the orbitals or charges.", "The crystal comes out as a metal with its U, which suits insulators: a U favours moments, and an order of charges or orbitals that would open a gap can be missed."]}, "run_times": {"this_property": ["r²SCAN single point (7 atoms, 200 k-points, spin-polarised, light settings): 8 s on 4 vCPUs (Intel Xeon).", "r²SCAN single point with exchange couplings (7 atoms, 1,125 k-points, spin-polarised): 6.4 min on 4 vCPUs (Intel Xeon).", "UppASD, classical Heisenberg Monte Carlo temperature scan with the model's ground state and spin waves (1 spin and 346 couplings per cell, supercells of some thousands of spins): 4.8 min on 2 vCPUs (AMD EPYC).", "Together these used 36 vCPU-minutes."]}}